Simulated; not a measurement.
{"formula": "C13H10Cl2N2O", "space_group": "P-1", "property": "orbital make-up of the electronic states", "method": {"name": "r²SCAN+rVV10, with Löwdin's projections of the states", "program": "our DFT code", "known_error": "In our tests on 61 crystals, our DFT code and VASP agreed within 0.05 eV on a centre and 1 point on a share nine times in ten, but another choice of orbitals often changes a share by 10 to 60% of itself, and typically moves a centre by 0.1 eV, or by 0.3 for an early metal's d and 0.7 for a metal's p."}, "notes": ["Our DFT code projects the states on free atoms' orbitals, made orthogonal by Löwdin's method, and our own script averages over energy, so counts and shares are approximate.", "A shell's centre is the mean energy of the middle 80% of its filled states, over all its element's atoms, and its marks are the means around their 10% and 90% points. Its count includes its share of the bonds, so a formally empty shell has one too.", "What a shell has below the lowest energy that is counted, as in the 2s bands of N, O and F, is left out, so its count can be short.", "Energies are from the valence-band top, and states are counted down to −12 eV. A shell may have gaps between its marks, so its centre is a mean and needn't be a level. Weight in a distant band can pull a mark far out, and the centre too.", "The shares of the highest filled and the lowest empty state are means over any states that are degenerate with them. Those within 0.3 eV can differ, since a flatter band nearby can outweigh that state.", "The rest of the states lies in shells that aren't named, such as most elements' outer s, or in no orbital, as between the atoms.", "The remaining notes are on the crystal's structure and ground state.", "In a crystal of molecules, the gap in r²SCAN+rVV10 was typically 35 to 45% narrower than by G₀W₀ in our tests."], "values": {"filled_shells": {"C 2p": {"electrons_per_atom": 2.6, "centre_eV": -5.06, "lower_mark_eV": -9.3, "upper_mark_eV": -1.5}, "H 1s": {"electrons_per_atom": 0.6, "centre_eV": -5.2, "lower_mark_eV": -9.3, "upper_mark_eV": -2.8}, "O 2p": {"electrons_per_atom": 4.6, "centre_eV": -3.55, "lower_mark_eV": -6.8, "upper_mark_eV": -0.6}, "N 2p": {"electrons_per_atom": 3.4, "centre_eV": -4.47, "lower_mark_eV": -9.2, "upper_mark_eV": -1.3}, "Cl 3p": {"electrons_per_atom": 5.0, "centre_eV": -3.36, "lower_mark_eV": -6.7, "upper_mark_eV": -1.6}}, "shares_within_0.3_eV_of_the_valence_band_top_percent": {"C 2p": 59, "N 2p": 26, "O 2p": 8, "Cl 3p": 6, "the rest": 1}, "shares_within_0.3_eV_of_the_conduction_band_bottom_percent": {"C 2p": 71, "O 2p": 14, "N 2p": 10, "H 1s": 1, "the rest": 5}, "shares_of_the_highest_filled_state_percent": {"C 2p": 58, "N 2p": 25, "Cl 3p": 9, "O 2p": 6, "the rest": 1}, "shares_of_the_lowest_empty_state_percent": {"C 2p": 70, "O 2p": 14, "N 2p": 9, "H 1s": 1, "the rest": 5}}, "structure": {"cell": {"a": 6.872, "b": 7.773, "c": 11.841, "alpha": 105.56, "beta": 101.89, "gamma": 96.76}, "sites": [["C", "2i", 0.0567, 0.3204, 0.3144], ["C", "2i", 0.0594, 0.1372, 0.2562], ["C", "2i", 0.1152, 0.6057, 0.7151], ["C", "2i", 0.2348, 0.4267, 0.4057], ["C", "2i", 0.2714, 0.7548, 0.9367], ["C", "2i", 0.2973, 0.6239, 0.1873], ["C", "2i", 0.3113, 0.6975, 0.8104], ["C", "2i", 0.3175, 0.3961, 0.7006], ["C", "2i", 0.3757, 0.4671, 0.1472], ["C", "2i", 0.393, 0.2401, 0.6594], ["C", "2i", 0.4148, 0.8601, 0.7801], ["C", "2i", 0.4117, 0.7682, 0.2839], ["C", "2i", 0.4325, 0.5459, 0.7949], ["H", "2i", 0.01, 0.3541, 0.5911], ["H", "2i", 0.1466, 0.6347, 0.1433], ["H", "2i", 0.1796, 0.8606, 0.9448], ["H", "2i", 0.1928, 0.639, 0.955], ["H", "2i", 0.3285, 0.9698, 0.7931], ["H", "2i", 0.3643, 0.3565, 0.4204], ["H", "2i", 0.348, 0.8878, 0.3145], ["H", "2i", 0.4147, 0.8067, 1.0046], ["H", "2i", 0.4261, 0.8205, 0.6863], ["H", "2i", 0.4338, 0.0901, 0.1603], ["O", "2i", 0.2481, 0.5861, 0.4658], ["N", "2i", 0.0645, 0.9862, 0.2109], ["N", "2i", 0.1281, 0.4354, 0.659], ["Cl", "2i", 0.2286, 0.2934, 0.0229], ["Cl", "2i", 0.2478, 0.0628, 0.5388]], "relaxed_in": "r²SCAN+rVV10", "starting_structure": "a measured one from the Crystallography Open Database"}, "ground_state": {"method": "r²SCAN+rVV10", "program": "our DFT code", "energy_above_hull_meV_per_atom": 327, "magnetic_order": "none"}, "notes_on_the_results": {"notes": ["The remaining notes are on the crystal's structure and ground state.", "Its volume ends 7% smaller than in the measured structure from which it began. The calculation leaves out thermal and zero-point expansion."]}, "run_times": {"this_property": ["Our DFT code, r²SCAN+rVV10 single point with density of states (56 atoms, 48 k-points, 360-point k-mesh for the density of states): 2.9 min on 16 vCPUs (Intel Xeon)."]}}